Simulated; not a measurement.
{"formula": "Ag2GeTe3", "space_group": "Cmc2_1", "property": "phonon spectrum", "method": {"name": "harmonic phonons by finite displacements in r²SCAN+rVV10", "program": "The DFT code for the forces and phonopy 4.13 for the interpolation, with our own scripts for the force constants and sums", "known_error": "In our tests of r²SCAN on insulators without moments, the highest optical frequency at Γ, without any longitudinal shift, was typically 1.3% from the measured one (91 crystals) and the entropy at 298 K 1.2% (62), with nine in ten within about 6 and 4%, but one soft polar mode was 30% too low."}, "notes": ["The force constants are from frozen waves at 6 distinct wavevectors, on a superlattice that is at least 14 Å across.", "The LO–TO splitting is from Born charges and ε∞ found by perturbation theory with r²SCAN.", "The optical frequencies at Γ are without the shift of the longitudinal modes.", "The sums over the modes are given whether or not the crystal survives to each temperature, and leave out anharmonicity and thermal expansion.", "An instability between the calculated wavevectors could be missed, as could a weak one to a uniform strain.", "The Debye temperature is that of a Debye spectrum with the same mean frequency, and can lie far from the usual one, which rests on the sound waves.", "The dispersion's lines are in the reciprocal axes of the conventional cell, and run from Γ up to the wave that doubles the primitive cell. A point with * is interpolated, which is least sure for the lowest branches, and can make a real mode imaginary. At ζ = 0 the longitudinal modes have their shift for that direction.", "Wavevectors q are in the reciprocal axes of the conventional cell.", "The values leave out spin–orbit coupling.", "The remaining notes are on the crystal's structure and ground state.", "The ground state's two gaps alone don't show whether spin–orbit coupling has inverted the bands.", "r²SCAN+rVV10 puts Cu's and Ag's filled d levels too high, so such a compound's gap is typically 0.6 to 1.1 eV too narrow, and can close.", "With spin–orbit coupling a gap in r²SCAN+rVV10 is usually too narrow, unless the bands are inverted, so it needn't be nearer the real one than the gap without."], "caution": "The crystal's structure or ground state is in some doubt; see the notes after the results.", "structure": {"cell": {"a": 13.237, "b": 7.665, "c": 7.277}, "sites": [["Ag", "8b", 0.1619, 0.1603, 0], ["Ge", "4a", 0, 0.3379, 0.4751], ["Te", "4a", 0, 0.3388, 0.8473], ["Te", "8b", 0.1621, 0.1807, 0.3775]], "relaxed_in": "r²SCAN+rVV10", "starting_structure": "a calculated one from the Alexandria database"}, "values": {"has_imaginary_modes": false, "highest_frequency_cm-1": 244, "optical_frequencies_at_gamma_cm-1": [19, 24, 28, 29, 45, 46, 46, 53, 57, 67, 93, 97, 98, 105, 112, 113, 113, 129, 130, 131, 134, 138, 139, 142, 142, 142, 144, 182, 190, 214, 215, 235, 237], "highest_longitudinal_frequency_at_gamma_cm-1": 240, "frequencies_at_zone_boundary_cm-1": {"q = (1/2, 1/2, 0)": [16, 20, 26, 27, 27, 33, 39, 40, 44, 45, 61, 66, 70, 72, 95, 100, 103, 111, 119, 122, 127, 128, 134, 134, 136, 137, 139, 139, 144, 145, 182, 187, 216, 221, 237, 244], "q = (0, 0, 1/2)": [17, 17, 21, 21, 22, 22, 39, 39, 51, 51, 53, 53, 77, 77, 99, 99, 107, 107, 116, 116, 131, 131, 135, 135, 139, 139, 140, 140, 142, 142, 190, 190, 219, 219, 237, 237], "q = (1/2, 1/2, 1/2)": [20, 20, 24, 24, 32, 32, 43, 43, 46, 46, 53, 53, 88, 88, 92, 92, 103, 103, 123, 123, 129, 129, 134, 134, 138, 138, 139, 139, 143, 143, 188, 188, 220, 220, 241, 241], "q = (1, 0, 0)": [22, 24, 28, 31, 31, 32, 32, 35, 37, 55, 61, 64, 70, 72, 93, 95, 109, 114, 114, 123, 125, 128, 133, 134, 136, 137, 139, 142, 144, 144, 182, 185, 217, 220, 237, 243], "q = (1, 0, 1/2)": [23, 23, 25, 25, 34, 34, 40, 40, 44, 44, 53, 53, 89, 89, 90, 90, 105, 105, 121, 121, 130, 130, 135, 135, 137, 137, 138, 138, 144, 144, 187, 187, 221, 221, 241, 241]}, "dispersion_cm-1": {"(ζ, 0, 0)": {"ζ = 0": [0, 0, 0, 19, 24, 28, 29, 45, 46, 47, 53, 57, 67, 94, 97, 98, 105, 112, 113, 113, 129, 130, 131, 136, 138, 139, 141, 142, 142, 144, 182, 190, 214, 215, 237, 240], "ζ = 1/2*": [17, 17, 26, 28, 30, 30, 35, 38, 39, 46, 53, 58, 66, 89, 93, 99, 108, 111, 115, 117, 128, 131, 132, 134, 137, 137, 141, 142, 143, 144, 182, 188, 215, 218, 237, 242], "ζ = 1": [22, 24, 28, 31, 31, 32, 32, 35, 37, 55, 61, 64, 70, 72, 93, 95, 109, 114, 114, 123, 125, 128, 133, 134, 136, 137, 139, 142, 144, 144, 182, 185, 217, 220, 237, 243]}, "(0, ζ, 0)": {"ζ = 0": [0, 0, 0, 19, 24, 28, 29, 45, 46, 46, 53, 57, 67, 93, 97, 98, 105, 112, 113, 113, 129, 130, 131, 134, 139, 141, 141, 142, 142, 144, 182, 191, 214, 221, 235, 237], "ζ = 1/2*": [19, 21, 23, 28, 29, 33, 34, 41, 42, 47, 60, 64, 69, 83, 88, 102, 102, 113, 114, 122, 128, 130, 133, 133, 135, 137, 139, 139, 144, 145, 182, 187, 216, 222, 236, 244], "ζ = 1": [22, 24, 28, 31, 31, 32, 32, 35, 37, 55, 61, 64, 70, 72, 93, 95, 109, 114, 114, 123, 125, 128, 133, 134, 136, 137, 139, 142, 144, 144, 182, 185, 217, 220, 237, 243]}, "(0, 0, ζ)": {"ζ = 0": [0, 0, 0, 19, 24, 28, 29, 45, 46, 46, 53, 57, 67, 93, 97, 98, 105, 112, 113, 113, 129, 131, 131, 134, 138, 141, 141, 142, 142, 144, 190, 190, 214, 215, 235, 237], "ζ = 1/4*": [14, 14, 20, 24, 24, 24, 36, 44, 47, 47, 53, 53, 61, 96, 96, 98, 107, 108, 114, 115, 131, 132, 133, 134, 139, 140, 140, 141, 142, 143, 190, 191, 217, 217, 236, 237], "ζ = 1/2": [17, 17, 21, 21, 22, 22, 39, 39, 51, 51, 53, 53, 77, 77, 99, 99, 107, 107, 116, 116, 131, 131, 135, 135, 139, 139, 140, 140, 142, 142, 190, 190, 219, 219, 237, 237]}}, "density_of_states": {"bin_width_cm-1": 20, "percent_of_modes": [3, 17, 12, 3, 8, 9, 22, 8, 0, 6, 3, 5, 2]}, "mean_frequency_cm-1": 108, "mean_frequency_by_element_cm-1": {"Ag": 79, "Ge": 171, "Te": 106}, "debye_temperature_of_the_mean_frequency_K": 207, "widest_gap_cm-1": 37, "branch_groups": [{"branches": 30, "range_cm-1": [0, 145], "kinetic_energy_percent": {"Te": 54, "Ag": 40}}, {"branches": 2, "range_cm-1": [182, 191], "kinetic_energy_percent": {"Ge": 65, "Te": 34}}, {"branches": 2, "range_cm-1": [214, 222], "kinetic_energy_percent": {"Ge": 72, "Te": 28}}, {"branches": 2, "range_cm-1": [235, 244], "kinetic_energy_percent": {"Ge": 72, "Te": 28}}], "zero_point_energy_meV_per_atom": 20.1, "vibrational_free_energy_meV_per_atom": {"50 K": 18, "100 K": 9, "200 K": -23, "298 K": -67, "600 K": -245, "1000 K": -540}, "vibrational_entropy_J_per_K_mol_atoms": {"50 K": 11.1, "100 K": 22.6, "200 K": 37.8, "298 K": 47.3, "600 K": 64.5, "1000 K": 77.1}, "isochoric_heat_capacity_J_per_K_mol_atoms": {"50 K": 13.0, "100 K": 19.8, "200 K": 23.4, "298 K": 24.2, "600 K": 24.8, "1000 K": 24.9}, "isochoric_specific_heat_at_298_K_J_per_g_K": 0.216, "mean_on_site_force_constant_N_per_m": {"Ag": 53, "Ge": 148, "Te": 109}, "rms_displacement_along_one_axis_at_298_K_Å": {"Ag": 0.202, "Ge": 0.125, "Te": 0.151}, "rms_displacement_along_one_axis_at_0_K_Å": {"Ag": 0.056, "Ge": 0.045, "Te": 0.045}, "rms_displacement_by_axis_at_298_K_Å": {"Ag": {"a": 0.194, "b": 0.21, "c": 0.202}, "Ge": {"a": 0.125, "b": 0.127, "c": 0.124}, "Te": {"a": 0.15, "b": 0.151, "c": 0.152}}}, "ground_state": {"method": "r²SCAN+rVV10", "program": "dft", "energy_above_hull_meV_per_atom": 19, "magnetic_order": "none"}, "notes_on_the_results": {"notes": ["The zone's boundary is listed only where a wave doubles the cell. The softest mode there has 51% of its kinetic energy on Ag and 47% on Te. Ag moves furthest.", "The remaining notes are on the crystal's structure and ground state.", "Another structure of this formula, one from our own calculations in space group Cc, lies 6 meV per atom below the crystal."]}, "run_times": {"this_property": ["r²SCAN+rVV10 single point, 90 runs: from 23 s (12 atoms, 192 k-points) to 4.0 min (24 atoms, 96 k-points) on 16 vCPUs, summing to 2.3 h.", "r²SCAN DFPT permittivity and Born charges with their ground state (12 atoms, 5×5×5 k-mesh, 539-point k-mesh for the density and further k-points of its own for the field's response): 2.7 min on 16 vCPUs (Intel Xeon).", "phonopy, phonon spectrum and thermal properties from given force constants (12 atoms): 3 s on 4 vCPUs (AMD EPYC).", "phonopy, phonon density of states from given force constants (12 atoms): 2 s on 4 vCPUs (AMD EPYC).", "phonopy, phonon dispersion from given force constants (12 atoms): 2 s on 4 vCPUs (AMD EPYC).", "Together these used 38 vCPU-hours."]}}